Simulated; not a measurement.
{"formula": "Na2BaCoV2O8", "space_group": "P-3", "property": "orbital make-up of the electronic states", "method": {"name": "r²SCAN+U (U = 2.3 eV on Co and 1 eV on V), with Löwdin's projections of the states", "program": "our DFT code", "known_error": "In our tests on eleven compounds of Cr to Ni, VASP's U, which acts on other orbitals than our DFT code's, gave the d states 1 to 9 points more of the valence edge, in one made the lowest empty state another band's, and moved the d states' centre up by up to 0.4 eV and the anion's p down by up to 0.6 in the five where those were compared, while another choice of orbitals often changes a share by 10 to 60% of itself."}, "notes": ["Our DFT code projects the states on free atoms' orbitals, made orthogonal by Löwdin's method, and our own script averages over energy, so counts and shares are approximate.", "A shell's centre is the mean energy of the middle 80% of its filled states, over all its element's atoms, and its marks are the means around their 10% and 90% points. Its count includes its share of the bonds, so a formally empty shell has one too.", "What a shell has below the lowest energy that is counted, as in the 2s bands of N, O and F, is left out, so its count can be short.", "Energies are from the valence-band top, and states are counted down to −12 eV, or −17 for Ba 5p. A shell may have gaps between its marks, so its centre is a mean and needn't be a level. Weight in a distant band can pull a mark far out, and the centre too.", "The U lowers the filled states of the shell that it acts on and raises the empty ones, so these figures depend on its size.", "The shares of the highest filled and the lowest empty state are means over any states that are degenerate with them. Those within 0.3 eV can differ, since a flatter band nearby can outweigh that state.", "The rest of the states lies in shells that aren't named, such as most elements' outer s, or in no orbital, as between the atoms. Most metals' empty p shells aren't projected on, so their neighbours' counts and shares take in part of that weight.", "The empty d shell of Ba is projected on for the shares, and not for the counts.", "The d shell of Ba is wide enough to take in part of the neighbours' states, so its weight in the filled states can be too high.", "These states are calculated without spin–orbit coupling, which would split Ba 5p.", "The remaining notes are on the crystal's structure and ground state.", "In our tests on oxides, the gap in r²SCAN with a U missed measured ones by 0.5 eV on average, and was about as often too wide as too narrow.", "r²SCAN+U can choose the wrong magnetic order, or give one to a crystal that really has none.", "With a U, an order of the d orbitals can distort a crystal far more than it really does."], "caution": "The crystal's structure or ground state is in some doubt; see the notes after the results.", "values": {"filled_shells": {"Ba 5p": {"electrons_per_atom": 5.9, "centre_eV": -11.05, "lower_mark_eV": -11.1, "upper_mark_eV": -10.3}, "Co 3d": {"electrons_per_atom": 7.1, "centre_eV": -2.53, "lower_mark_eV": -5.2, "upper_mark_eV": -0.2}, "V 3d": {"electrons_per_atom": 3.0, "centre_eV": -3.73, "lower_mark_eV": -4.8, "upper_mark_eV": -2.4}, "O 2p": {"electrons_per_atom": 5.0, "centre_eV": -2.77, "lower_mark_eV": -4.6, "upper_mark_eV": -1.2}}, "shares_within_0.3_eV_of_the_valence_band_top_percent": {"Co 3d": 72, "O 2p": 25, "V 3d": 2, "the rest": 1}, "shares_within_0.3_eV_of_the_conduction_band_bottom_percent": {"V 3d": 46, "Co 3d": 39, "O 2p": 12, "the rest": 3}, "shares_of_the_highest_filled_state_percent": {"Co 3d": 67, "O 2p": 31, "V 3d": 1, "the rest": 1}, "shares_of_the_lowest_empty_state_percent": {"V 3d": 47, "Co 3d": 41, "O 2p": 9, "Ba 5d": 1, "the rest": 2}, "other_spins_edge_below_the_valence_band_top_eV": 0.54, "other_spins_edge_above_the_conduction_band_bottom_eV": 0.45, "top_and_bottom_have_opposite_spins": false}, "structure": {"cell": {"a": 5.519, "c": 7.058}, "sites": [["Na", "2d", "1/3", "2/3", 0.3329], ["Ba", "1a", 0, 0, 0], ["Co", "1b", 0, 0, 0.5], ["V", "2d", "1/3", "2/3", 0.7634], ["O", "2d", "1/3", "2/3", 0.002], ["O", "6g", 0.1017, 0.3381, 0.6792]], "relaxed_in": "r²SCAN+U (U = 2.3 eV on Co and 1 eV on V)", "starting_structure": "a measured one from the Crystallography Open Database"}, "ground_state": {"method": "r²SCAN+U", "program": "our DFT code", "energy_above_hull_meV_per_atom": 0, "magnetic_order": "ferromagnetic", "kind_of_order_is_decided_in_this_method": false}, "notes_on_the_results": {"notes": ["The highest energy at which Ba 5p holds most of the states is −10.92 eV, and the next band begins 5.55 eV above that.", "The remaining notes are on the crystal's structure and ground state.", "The crystal's relaxation began in space group P-3m1 with 14 atoms in the primitive cell, and didn't keep that symmetry.", "The magnetic order is undecided, since the lowest states are too close to rank with confidence.", "The gap depends on the order: in r²SCAN+U and on the same k-points, another state, with opposed spins and no net moment, has a gap that is 0.06 eV wider.", "The electrons with a U may settle in several states, and this is the lowest that a search found in this cell."]}, "run_times": {"this_property": ["Our DFT code, r²SCAN+U single point with density of states, 2 runs (14 atoms, 144 k-points, 1,152-point k-mesh for the density of states, spin-polarised): 1.8 to 2.0 min each on 16 vCPUs (AMD EPYC).", "Of these, the runs added for the analysis of the shells (methods run: r²SCAN+U) used 29 vCPU-minutes.", "Of these, the runs added for the analysis of the band edges (methods run: r²SCAN+U) used 32 vCPU-minutes.", "A calculation may also rest on runs that weren't added for it."]}}